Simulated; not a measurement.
{"formula": "Pd9PtCu2", "space_group": "P4/mmm", "property": "magnetocrystalline anisotropy and orbital moments", "method": {"name": "r²SCAN with spin–orbit coupling, in the projected form, by second variation, summed by tetrahedra, without the spins' canting", "program": "dft", "known_error": "On 20 ferromagnetic metals in our tests, given their measured structures and orders, it had the measured easy direction for 16 and the anisotropy constant within a factor of two for 10, but another order can reverse its sign. r²SCAN has no unique form for spins that can tilt. On 60 random magnets with small cells, in the DFT code but with smearing, older PAW data and coarser k-meshes, the spin–orbit part in its multicollinear form, which we trust less, differed from the projected form's by a median of 21%, and had the other sign for 6."}, "notes": ["With so heavy an element, second variation can be a third off a self-consistent result.", "The anisotropy is for 0 K, and includes the dipolar energy. We haven't tested the orbital moments against measurements.", "An element's sites are numbered as they come in the structure."], "caution": "The crystal's structure or ground state is in some doubt; see the notes after the results.", "structure": {"cell": {"a": 3.865, "c": 11.599}, "sites": [["Pd", "1a", 0, 0, 0], ["Pd", "2e", 0, 0.5, 0.5], ["Pd", "2g", 0, 0, 0.3367], ["Pd", "4i", 0, 0.5, 0.1725], ["Pt", "1c", 0.5, 0.5, 0], ["Cu", "2h", 0.5, 0.5, 0.3363]], "relaxed_in": "r²SCAN", "starting_structure": "a calculated one from the Alexandria database"}, "values": {"anisotropy_constant_MJ_per_m3": -1.82, "anisotropy_energy_meV_per_magnetic_atom": -0.22, "easy_plane_at_right_angles_to": "c", "direction_is_clear_of_the_k_point_error": true, "spin_magnetisation_T": 0.2, "orbital_moments_μB": {"spins along c": {"Pd1": 0.004, "Pd2": 0.026, "Pd3": 0.024, "Pd4": 0.029, "Pt": 0.113, "Cu": 0.005}, "spins along [110]": {"Pd1": 0.007, "Pd2": 0.025, "Pd3": 0.029, "Pd4": 0.014, "Pt": 0.214, "Cu": 0.006}}}, "ground_state": {"method": "r²SCAN", "program": "dft", "energy_above_hull_meV_per_atom": 13, "magnetic_order": "ferromagnetic", "kind_of_order_is_decided_in_this_method": false}, "notes_on_the_results": {"notes": ["Spin–orbit coupling is added to the collinear state by second variation. In r²SCAN the spin moments within atomic spheres are Pd1 0.22, Pd2 0.26, Pd3 0.26, Pd4 0.32, Pt 0.38, Cu 0.04 μB. The magnetic atoms are taken to be those of Pd2, Pd3, Pd4 and Pt.", "The spins lie in the plane at right angles to c. Along c they cost 0.219 meV per magnetic atom more, so K = −1.82 MJ/m³, to within about 0.29 from the k-points and how they are summed.", "In meV per magnetic atom, the energy along [110] less that along c is made of −0.149 from spin–orbit coupling in second variation with smearing, −0.070 from removing the smearing and +0.000 from the dipolar fields between the atoms (without a sample's shape). Half the change in each element's spin–orbit energy is Pd +0.009, Pt −0.075, Cu +0.001. That splits what two elements cause together equally between them, and would add up to the first part if second order were exact. Here the shares add up to −0.065, which is far from it, so they are at best a rough guide to which element causes the anisotropy.", "Orbital moments are means over a site's atoms, projected on orthogonalised (Löwdin) atomic orbitals, in second variation, and positive where parallel to the atom's spin.", "The anisotropy field 2|K|/M would be 23.3 T, but no field, magnetic hardness or energy product is given as a value where μ₀M is under 0.2 T.", "The dipolar part is summed over the spin density of the run without spin–orbit coupling. It leaves out each atom's field on itself, taking an atom to be all the points that lie nearest to it.", "In its projected form, r²SCAN sees the spin density only along the direction that is being tested, so a tilt of the spins away from that direction has no exchange field. Symmetry lets the spins cant when they lie along some of these directions. The projected form leaves out the energy of that canting, which can exceed the whole anisotropy, and reverse its sign.", "The moments in this calculation differ from the ground state's by up to 0.11 μB, so it may be in another electronic state, with another anisotropy.", "By the DFT code's own check, second variation's spin–orbit part may be off even in sign, through terms of higher order in the coupling or too coarse a k-mesh.", "The finest k-mesh has 7,776 points. The directions' energies are summed on it by tetrahedra, which have no smearing but converge more slowly with the k-mesh. The density, the spin and orbital moments and the elements' shares have a Gaussian smearing of 0.1 eV. The PAW data and the cutoff, of 627 eV, are the defaults of the DFT code.", "The remaining notes are on the crystal's structure and ground state.", "The magnetic order is undecided, since the lowest states are too close to rank with confidence. DFT often gives a metal weak moments that the real one lacks, so this one's may not be real.", "Spin–orbit coupling takes the ground state's largest spin moment from 0.40 to 0.25 μB."]}, "run_times": {"this_property": ["r²SCAN single point (12 atoms, 288 k-points, spin-polarised): 23 s on 8 vCPUs (Intel Xeon).", "NumPy and SciPy, dipolar sum over the spin density: 4 s on 8 vCPUs (Intel Xeon).", "r²SCAN single point with force-theorem magnetic anisotropy, continued from the converged state, 2 runs (12 atoms, 288 k-points, spin-polarised): 2.6 min (2,304-point k-mesh for the non-self-consistent bands) and 6.8 min (7,776-point k-mesh for the non-self-consistent bands) on 8 vCPUs (Intel Xeon).", "Together these used 79 vCPU-minutes."]}}